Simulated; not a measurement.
{"formula": "CaZnV2O6", "space_group": "P-1", "property": "refractive index and optical absorption", "method": {"name": "r²SCAN+U by independent particles, moved to HSE06's gap, without excitons, local fields, phonons or spin–orbit coupling", "program": "dft", "known_error": "We have no test on magnets, and in our tests on 54 other crystals with direct gaps over 1.2 eV, it missed the refractive index measured below the gap by 3% on average."}, "notes": ["HSE06 can hold up moments and open a false gap in a compound that is really a metal, as many with one d electron or a mixed valence are.", "The onsets share the error of HSE06's gap. In our tests on seven magnetic oxides of Ti or V, HSE06's gap was 0.9 to 2.2 eV wider than the measured one.", "Coordinates of k are in the reciprocal axes of the conventional cell.", "The remaining notes are on the crystal's structure and ground state.", "r²SCAN+U can choose the wrong magnetic order, or give one to a crystal that really has none.", "A U can give moments to a compound with one d electron that really has none, as it does the metal SrVO₃, and VO₂, whose ions really pair.", "With a U, an order of the d orbitals can distort a crystal far more than it really does."], "caution": "Some of these results are doubtful; see the notes after them.", "structure": {"cell": {"a": 6.01, "b": 6.882, "c": 7.212, "alpha": 96.79, "beta": 106.15, "gamma": 106.65}, "sites": [["Ca", "2i", 0.2185, 0.0642, 0.3716], ["Zn", "2i", 0.2674, 0.8195, 0.7193], ["V", "2i", 0.1916, 0.5838, 0.2527], ["V", "2i", 0.3178, 0.2769, 0.9348], ["O", "2i", 0.0102, 0.7218, 0.1266], ["O", "2i", 0.0641, 0.347, 0.3123], ["O", "2i", 0.2096, 0.0821, 0.696], ["O", "2i", 0.3554, 0.775, 0.4758], ["O", "2i", 0.4009, 0.1438, 0.1121], ["O", "2i", 0.4018, 0.5543, 0.1141]], "relaxed_in": "r²SCAN+U (U = 1 eV on V)", "starting_structure": "a calculated one from the Alexandria database"}, "values": {"refractive_index_at_long_wavelengths": 2.04, "electronic_permittivity": 4.16, "refractive_index_at_589_nm": 2.18, "refractive_index_at_589_nm_by_polarisation": {"at 33° from b": 2.11, "at 25° from c": 2.14, "at 16° from a": 2.29}, "birefringence_at_long_wavelengths": 0.092, "birefringence_at_589_nm": 0.181, "abbe_number": null, "onset_of_direct_absorption_at_1_per_μm_eV": 2.53, "onset_above_band_gap_eV": 0.06, "onset_of_direct_absorption_at_10_per_μm_eV": 2.72, "direct_absorption_at_589_nm_per_μm": 0, "efficiency_of_an_ideal_solar_cell_0.5_μm_thick_by_direct_absorption_percent": 11.4}, "ground_state": {"method": "r²SCAN+U", "program": "dft", "energy_above_hull_meV_per_atom": 98, "magnetic_order": "ferromagnetic", "kind_of_order_is_decided_in_this_method": false}, "notes_on_the_results": {"notes": ["Every transition is moved up by 1.52 eV, which makes the least direct gap 2.53 eV, as in HSE06. The band gap in HSE06 is 2.47 eV, and without phonons nothing is absorbed between the two.", "The transition across r²SCAN+U's least direct gap, at a point near k = (−0.08, 0.18, 0.07), is weak: its Kane energy 2|p|²/m is 0.04 eV, as a mean over polarisations. No transition at that point up to 3.0 eV higher has a mean Kane energy of 1 eV.", "The polarisations' onsets lie close together: their spread, from where one reaches 1 per μm to where all do, is 0.08 eV.", "Up to 10 eV, the mean ε₂, smoothed by 0.1 eV, has peaks of 2.5 at 3.2 eV and 4.7 at 7.5 eV.", "The mean index rises by 0.3178 from 656 to 486 nm, for an Abbe number of 3.7, which doesn't count, since the crystal absorbs at or near those wavelengths.", "Sunlight (AM1.5G) offers 6.6 mA/cm² above the band gap of 2.47 eV, of which a film 500 nm thick on a mirror, with no reflection at its front, absorbs 5.7 by direct transitions. With only the radiative loss of a perfect absorber with that gap, a film's efficiency would be 11.4%. That is as uncertain as the absorption near the edge.", "The shift exceeds the gap that it corrects, so the strength of the absorption near the edge is uncertain. Where that absorption is strong, the index is uncertain too, even at long wavelengths. In a magnet one shift for all transitions is crude, and those within an ion's own shell, which colour many such crystals, are missing.", "The remaining notes are on the crystal's structure and ground state.", "The crystal's relaxation moved far from the starting structure.", "The crystal's relaxation began in space group C2/c with 20 atoms in the primitive cell, and didn't keep that symmetry.", "The magnetic order is undecided, since an order that lay near or below parallel spins in rougher runs has no final run on this structure."]}, "run_times": {"this_property": ["HSE06 single point with band energies (20 atoms, 36 k-points, bands at 9 k-points, spin-polarised): 68 s on 16 vCPUs (AMD EPYC).", "r²SCAN+U single point with independent-particle optics (20 atoms, 150 k-points, 175 bands, k·p interpolation between the k-points, spin-polarised): 78 s on 16 vCPUs (AMD EPYC).", "r²SCAN+U single point with independent-particle optics (20 atoms, 150 k-points, 1 k-point for the optics, 56 empty bands, spin-polarised): 71 s on 16 vCPUs (AMD EPYC).", "Together these used 58 vCPU-minutes."]}}